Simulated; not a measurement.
{"material": "amorphous C₆₈Si₂₃H₉ at 2.766 g/cm³", "family": "covalent amorphous films", "design": {"base": "C", "second": "Si", "second_percent": 23, "third": "H", "third_percent": 9, "fourth": null, "fourth_percent": 0, "packing": 100}, "nominal_atomic_percent": {"C": 68.0, "H": 9.0, "Si": 23.0}, "method": "Learned potentials (NEPs) cooled 6 melts of about 108 atoms (starting temperature 4000 K) at 8.8 to 140 K/ps, at the design's density. Of several coolings of each, the amorphous one of lowest energy was annealed by the learned potential PET-MAD. The amorphous ones were 3 from NEP89. r²SCAN+rVV10 then relaxed each glass's atoms at 0 K. Springs hindered gas molecules from forming while it was hot, and where there is Si they also hinder any O from bonding to C or H. The density is an input. So fast a quench leaves far more dangling bonds than a real film has, and the composition may really crystallise or unmix. VASP then calculated the cells in r²SCAN+rVV10 at one k-point, without spin. A cell counts as relaxed if no force is over 0.15 eV/Å. A learned potential proposes how the ions follow a strain or a field, and directions in which it slides are pinned. That can leave one cell's modulus a fifth too high. The moduli are Voigt's averages, an upper bound. Neighbours are counted within 0.4 Å of the sum of their covalent radii but not across four-membered rings, and their means are over the atoms other than hydrogen. The mean bond length averages each kind of bond's median, and leaves out bonds to hydrogen. The formation energy is from the elements' crystals and molecules, whose runs had their own cutoff and k-meshes, with no correction. The electrons' responses are plain r²SCAN's. The spectrum is of independent electrons on a finer mesh, with the empty bands raised by HSE06's shift. The index is at 633 nm, from ε∞ in a finite field, with that spectrum's dispersion. A defect's absorption can pull a cell's index below √ε∞.", "check_against_measurements": {"summary": "Against measurements on deposited films, at their measured densities, this method's mean error, and its root-mean-square error in a change, were: Young's modulus 15% high and 31% (9 cases, and 4 with no value); index 31% high and 76% (10 cases, and 7 with no value); dielectric constant κ 4% low and 23% (13 cases, and 1 with no value). Over amorphous materials of all sorts, they were 1% high and 2% for 50 bond lengths, and 1% high and 13% for 53 coordination numbers. The index did no better than predicting no change. No formation energy or thermal conductivity was compared.", "properties": {"Young's modulus": {"bar": "missed, with an error in a change of 31%, against a bar of 22% and 143% for predicting no change", "least_change_taken_as_resolved": "37%"}, "dielectric constant κ": {"bar": "missed, with an error in a change of 23%, against a bar of 15% and 40% for predicting no change", "least_change_taken_as_resolved": "27%"}, "mean bond length": {"bar": "missed, with an error in a change of 2.7% among films, against a bar of 2% and 22% for predicting no change", "least_change_taken_as_resolved": "4%"}, "mean coordination number": {"bar": "missed, with an error in a change of 13% (15% among films), against a bar of 10% and 69% for predicting no change", "least_change_taken_as_resolved": "17%"}}, "failed": {"refractive index": "an error in a change of 76%, against a bar of 3.5% and 18% for predicting no change"}}, "density_g_per_cm3": {"mean": 2.766, "standard_error": 0.0, "cells": 3}, "youngs_modulus_gpa": {"mean": 276.235, "standard_error": 9.22, "cells": 3}, "mean_coordination": {"mean": 3.637, "standard_error": 0.018, "cells": 3}, "mean_bond_length_angstrom": {"mean": 1.722, "standard_error": 0.006, "cells": 3}, "formation_energy_ev_per_atom": {"mean": 0.482, "standard_error": 0.005, "cells": 3}, "pressure_gpa": {"mean": 8.744, "standard_error": 1.468, "cells": 3}, "reuss_lower_bound_on_youngs_modulus_gpa": 243.902, "neighbours": {"C": {"C": {"number": 2.482, "median_distance_angstrom": 1.478}, "H": {"number": 0.109, "median_distance_angstrom": 1.094}, "Si": {"number": 0.873, "median_distance_angstrom": 1.887}}, "H": {"C": {"number": 0.857, "median_distance_angstrom": 1.094}, "Si": {"number": 0.179, "median_distance_angstrom": 1.564}}, "Si": {"C": {"number": 2.56, "median_distance_angstrom": 1.887}, "H": {"number": 0.067, "median_distance_angstrom": 1.564}, "Si": {"number": 1.52, "median_distance_angstrom": 2.335}}}, "notes_on_the_results": {"remarks": ["3 of the 6 melts ended with crystallites or stacked layers, and are left out.", "Cell 2 gave no response to a field. Its gap in r²SCAN is under 0.25 eV, which is too narrow for a finite field.", "Cell 3 gave no response to a field. Its ε∞ was very uneven or far too large, as a level in the gap can make it, and is left out.", "HSE06's highest filled and lowest empty levels at Γ, which may be a defect's, lie 0.53, 0.30 eV apart in the cells. It puts the six levels on each side of the gap 0.49 eV further apart, on average, than r²SCAN does."]}, "run_times": ["melt and quenches on learned NEPs in LAMMPS, and an anneal on PET-MAD-S 1.6, 6 runs (105 to 109 atoms): 6,288 to 7,293 s each on 4 vCPUs (AMD EPYC).", "r²SCAN+rVV10 relaxation in VASP, 3 runs (105 to 109 atoms): 404 to 2,530 s each on 16 vCPUs (AMD EPYC).", "r²SCAN response to a field in VASP, with no result: 48 s on 16 vCPUs (AMD EPYC).", "r²SCAN+rVV10 elastic constants in VASP, 3 runs (105 to 109 atoms): 376 to 935 s each on 16 vCPUs (AMD EPYC, Intel Xeon).", "HSE06 levels in VASP, 2 runs (109 atoms): 103 to 114 s each on 16 vCPUs (AMD EPYC).", "r²SCAN optical spectrum in VASP, 2 runs (109 atoms): 217 to 303 s each on 16 vCPUs (AMD EPYC, Intel Xeon).", "r²SCAN response to a field in VASP (109 atoms): 1,584 s on 16 vCPUs (AMD EPYC).", "r²SCAN+rVV10 force constants in VASP (109 atoms): 424 s on 16 vCPUs (Intel Xeon)."]}